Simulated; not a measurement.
{"series": "Core levels of the products of the adsorption of chlorinating gases on bare Ru(0001)", "what_changes": "the gas", "about": "These values are gathered from the members' own records, and the series may have further members that aren't given here. A pair of members is compared in the methods that have both. The methods disagree on it if two put it in opposite orders, each by more than any stated margin, and it's otherwise too close to tell if one is within that margin. Signs are counted likewise. A percentage is null where the mean size is within the margin. Agreement between methods doesn't show that they're right.", "quantities": [{"quantity": "Cl 2p3/2 binding energy from the Fermi level, in eV", "methods_and_checks": ["Plane-wave PAW DFT in VASP 6.6.1, as the difference of total energies with and without a core hole, corrected on a surface for the hole's periodic images. Each functional takes the same structure, which r²SCAN+rVV10 in our DFT code relaxed, mostly from a learned potential's proposal. Each element's binding energies are tied to one measured line, so the functionals' agreement on their size shows little, and it's their changes between members that test them. The runs have a frozen core, and on our test molecules r²SCAN's 2p shifts of Al, Si, P and S were on average 6 to 7% larger than all-electron PySCF's, by up to 0.6 eV, and some metals' were off by as large a share or more. A small shift whose initial- and final-state parts nearly cancel can be off by a larger one. A member with unlike atoms of an element gives the sort that its note names. Unless the quantity names an element, that atom can be of another element from one member to the next, as the one that binds comes first. Outside metals each face has its own zero, its vacuum level, so a change of binding energy between faces includes that of their potentials, and spectra wouldn't show it as it stands. Members can differ in their site and coverage, and their own records have the known errors."], "members": [{"member": "HCl", "note": "2p3/2 of Cl, bonded to 3 Ru of the surface", "r²SCAN": 198.86, "RPBE": 198.94, "PBEsol": 198.98}, {"member": "Cl2", "note": "2p3/2 of Cl, bonded to 3 Ru of the surface", "r²SCAN": 198.84, "RPBE": 198.91, "PBEsol": 198.96}, {"member": "BCl3", "note": "2p3/2 of Cl, bonded to 3 Ru of the surface; its sort is unchecked against measurements", "r²SCAN": 198.8, "RPBE": 198.88, "PBEsol": 198.93}, {"member": "SOCl2", "note": "2p3/2 of Cl, bonded to 3 Ru of the surface", "r²SCAN": 198.81, "RPBE": 198.89, "PBEsol": 198.94}], "agreement": {"margin": 0.1, "all methods": {"on_each_member's_sign": {"agree": 4, "disagree": 0}, "on_each_pair's_order": {"agree": 0, "disagree": 0, "too_close_to_tell": 6}}, "RPBE against r²SCAN": {"on_each_member's_sign": {"agree": 4, "disagree": 0}, "on_each_pair's_order": {"agree": 0, "disagree": 0, "too_close_to_tell": 6}, "mean_difference": 0.0775, "mean_absolute_difference_as_percent_of_the_mean_size": 0.0, "mean_absolute_difference_in_changes_between_members_as_percent_of_their_mean_size": null}, "PBEsol against r²SCAN": {"on_each_member's_sign": {"agree": 4, "disagree": 0}, "on_each_pair's_order": {"agree": 0, "disagree": 0, "too_close_to_tell": 6}, "mean_difference": 0.125, "mean_absolute_difference_as_percent_of_the_mean_size": 0.1, "mean_absolute_difference_in_changes_between_members_as_percent_of_their_mean_size": null}}}, {"quantity": "shift of the named atom's line from the free molecule's, in eV", "methods_and_checks": ["Plane-wave PAW DFT in VASP 6.6.1, as the difference of total energies with and without a core hole, corrected on a surface for the hole's periodic images. Each functional takes the same structure, which r²SCAN+rVV10 in our DFT code relaxed, mostly from a learned potential's proposal. Each element's binding energies are tied to one measured line, so the functionals' agreement on their size shows little, and it's their changes between members that test them. The runs have a frozen core, and on our test molecules r²SCAN's 2p shifts of Al, Si, P and S were on average 6 to 7% larger than all-electron PySCF's, by up to 0.6 eV, and some metals' were off by as large a share or more. A small shift whose initial- and final-state parts nearly cancel can be off by a larger one. A member with unlike atoms of an element gives the sort that its note names. Unless the quantity names an element, that atom can be of another element from one member to the next, as the one that binds comes first. Outside metals each face has its own zero, its vacuum level, so a change of binding energy between faces includes that of their potentials, and spectra wouldn't show it as it stands. Members can differ in their site and coverage, and their own records have the known errors."], "members": [{"member": "HCl", "note": "2p3/2 of Cl, bonded to 3 Ru of the surface; counted from free HCl's Cl bonded to H", "r²SCAN": -3.48, "RPBE": -3.59, "PBEsol": -3.24}, {"member": "Cl2", "note": "2p3/2 of Cl, bonded to 3 Ru of the surface; counted from free Cl2's Cl bonded to Cl", "r²SCAN": -4.04, "RPBE": -4.06, "PBEsol": -3.78}, {"member": "BCl3", "note": "1s of B in BCl2, bonded to 2 Cl, and to 3 Ru of the surface; counted from free BCl3's B bonded to 3 Cl; its sort is unchecked against measurements", "r²SCAN": -4.9, "RPBE": -4.75, "PBEsol": -4.45}, {"member": "SOCl2", "note": "2p3/2 of Cl, bonded to 3 Ru of the surface; counted from free SOCl2's Cl bonded to S", "r²SCAN": -2.57, "RPBE": -2.57, "PBEsol": -2.31}], "agreement": {"margin": 0.1, "all methods": {"on_each_member's_sign": {"agree": 4, "disagree": 0}, "on_each_pair's_order": {"agree": 6, "disagree": 0}}, "RPBE against r²SCAN": {"on_each_member's_sign": {"agree": 4, "disagree": 0}, "on_each_pair's_order": {"agree": 6, "disagree": 0}, "mean_difference": 0.005, "mean_absolute_difference_as_percent_of_the_mean_size": 1.9, "mean_absolute_difference_in_changes_between_members_as_percent_of_their_mean_size": 10.6}, "PBEsol against r²SCAN": {"on_each_member's_sign": {"agree": 4, "disagree": 0}, "on_each_pair's_order": {"agree": 6, "disagree": 0}, "mean_difference": 0.302, "mean_absolute_difference_as_percent_of_the_mean_size": 8.1, "mean_absolute_difference_in_changes_between_members_as_percent_of_their_mean_size": 8.3}}}, {"quantity": "shift from the substrate's own line, of a surface atom that the species has changed, in eV", "methods_and_checks": ["Plane-wave PAW DFT in VASP 6.6.1, as the difference of total energies with and without a core hole, corrected on a surface for the hole's periodic images. Each functional takes the same structure, which r²SCAN+rVV10 in our DFT code relaxed, mostly from a learned potential's proposal. Each element's binding energies are tied to one measured line, so the functionals' agreement on their size shows little, and it's their changes between members that test them. The runs have a frozen core, and on our test molecules r²SCAN's 2p shifts of Al, Si, P and S were on average 6 to 7% larger than all-electron PySCF's, by up to 0.6 eV, and some metals' were off by as large a share or more. A small shift whose initial- and final-state parts nearly cancel can be off by a larger one. A member with unlike atoms of an element gives the sort that its note names. Unless the quantity names an element, that atom can be of another element from one member to the next, as the one that binds comes first. Outside metals each face has its own zero, its vacuum level, so a change of binding energy between faces includes that of their potentials, and spectra wouldn't show it as it stands. Members can differ in their site and coverage, and their own records have the known errors."], "members": [{"member": "HCl", "note": "3d5/2 of surface Ru bonded to 9 Ru, and to Cl of the species", "r²SCAN": -0.26, "RPBE": -0.25, "PBEsol": -0.22}, {"member": "Cl2", "note": "3d5/2 of surface Ru bonded to 9 Ru, and to Cl of the species", "r²SCAN": -0.3, "RPBE": -0.29, "PBEsol": -0.27}, {"member": "BCl3", "note": "3d5/2 of surface Ru bonded to 9 Ru, and to B of the species; its sort is unchecked against measurements", "r²SCAN": -0.41, "RPBE": -0.39, "PBEsol": -0.4}, {"member": "SOCl2", "note": "3d5/2 of surface Ru bonded to 9 Ru, and to O of the species", "r²SCAN": -0.08, "RPBE": -0.07, "PBEsol": -0.05}], "agreement": {"margin": 0.1, "all methods": {"on_each_member's_sign": {"agree": 3, "disagree": 0, "too_close_to_tell": 1}, "on_each_pair's_order": {"agree": 4, "disagree": 0, "too_close_to_tell": 2}}, "RPBE against r²SCAN": {"on_each_member's_sign": {"agree": 3, "disagree": 0, "too_close_to_tell": 1}, "on_each_pair's_order": {"agree": 4, "disagree": 0, "too_close_to_tell": 2}, "mean_difference": 0.0125, "mean_absolute_difference_as_percent_of_the_mean_size": 4.8, "mean_absolute_difference_in_changes_between_members_as_percent_of_their_mean_size": 2.9}, "PBEsol against r²SCAN": {"on_each_member's_sign": {"agree": 3, "disagree": 0, "too_close_to_tell": 1}, "on_each_pair's_order": {"agree": 5, "disagree": 0, "too_close_to_tell": 1}, "mean_difference": 0.0275, "mean_absolute_difference_as_percent_of_the_mean_size": 10.5, "mean_absolute_difference_in_changes_between_members_as_percent_of_their_mean_size": 8.7}}}]}